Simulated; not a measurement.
{"case": "Ga in place of Si at the interface of NiSi(010) on Si(001)", "method": "The results below are calculated by density functional theory, and not measured. Each follows the name of its functional. The learned potential PET-MAD relaxed 255 starting structures. From its lowest and displacements of the best, r²SCAN in our DFT code (PAW, 500 eV, Gaussian smearing of 0.1 eV) relaxed 22 to 0.02 eV/Å on a shifted 3×3 k-mesh, and gave the listed sites' values on 6×6. The slab has a dipole correction. Its two ends are held, at the distance that PET-MAD's relaxation or else the clean cell gave, unless r²SCAN's stress across it was over 0.3 GPa and so reset that. HSE06, also in our DFT code, ran on the whole cell at r²SCAN's structures. Its value is its difference from r²SCAN on 4×4, added to r²SCAN's. Taking that on 3×3 instead moves the energies and shifts that are given by up to 0.02 eV. For 5 of HSE06's sites our DFT code warned that a state with a gap or unpaired electrons might lie lower, which wasn't pursued. Band edges are the bulk crystal's in the same functional, placed in the cell by the potential at its atoms. For the lower density, only each region's lowest site, and any undistorted rival of a distorted one, were relaxed again by r²SCAN in a wider cell, with spin where they had it and values on 3×3. The meshes leave a change of under about 0.03 eV between the densities unresolved. A site has spin only where a moment is given. Nothing has spin–orbit coupling.", "check_against_measurements": "This method failed its check against measurements: r²SCAN missed 14 segregation and partition energies at silicides and germanides by 0.46 eV (root mean square), against 0.28 eV for guessing zero, though nearly all of those rest on one study each and about half weren't at equilibrium. Its shifts at the lowest site missed 22 measured changes in the effective barrier, mostly at unknown densities of dopant, by 0.26 eV, against 0.29 eV for guessing no change, and had the right sign for only 11 of the 15 that were 0.1 eV or more. No measurement tested the segregation energy from the semiconductor's interior, which site is lowest, the barriers themselves, or any value in HSE06 or at the lower density.", "numerical_checks": "In 24 cases at contacts, r²SCAN single points in VASP came within 0.08 eV of our DFT code's for one segregation energy each and any shift, and a finer k-mesh moved those by up to 0.04 eV. A longer search found no lower site for that energy but for a form of Se in Si that only a dense sheet can take. A slab thinner by a fifth moved four dopants' energies at one contact by up to 0.07 eV from the semiconductor's interior and 0.13 eV from the metal's.", "limits": "This is one ordered interface at 0 K, with one dopant atom in each cell. It has no steps, dislocations, vacancies, clusters or second phases, which can dominate a real sample, and nothing tests whether so much of the dopant would dissolve.", "interface": "Calculated figures here are r²SCAN's, unless another method is named. NiSi (MnP type, space group Pnma, with a = 5.11, b = 3.35 and c = 5.57 Å before straining) is laid with its (010) face on Si(001), and its [0 0 1] direction along the semiconductor's [1 0 0]. The semiconductor has r²SCAN's own lattice, and the contact is strained to fit it, by −2.2% along that direction and +6.6% across it. This orientation was picked because it fits a small cell, and needn't be the one in which a real film grows. The Si ends in a plane of 4 Si. The next plane has 2 Si, and the one over it 4 Ni and 4 Si. At the interface, 2 Si lie off the contact's own sites, and are counted with it. The bonds from the semiconductor to the contact, up to 1.2 times the sum of the covalent radii, are 6 Si–Ni of 2.38 to 2.42 Å and 4 Si–Si of 2.37 to 2.39 Å. The slab has 29 Å of the semiconductor under 16 Å of the contact. The contact's far face is held on the strained crystal's sites, and is bare. Hydrogen closes every bond of the semiconductor's far face. The learned potential PET-MAD searched over where each crystal ends and how the two lie, with single atoms of Ni and Si added or removed, and r²SCAN relaxed 10 of its lowest structures. The lowest of those was taken. Short anneals with that potential then found no lower arrangement of the same atoms. The search may have missed a lower structure, and kept only abrupt ones, so any mixing or further reaction of the two crystals is left out. The structure wasn't compared with a measured one.", "definitions": "The segregation energy is that of the cell with Ga on the lowest site found at the interface, less that with it on the lowest found in one side's interior, both in place of Si. It is negative where the dopant prefers the interface, which reaches from about 3.8 Å under the boundary to 4.1 Å over it. The boundary is the height at which Si, below, meets NiSi. The energies in sites count from that lowest site at the interface. Every cell is neutral and has one dopant, so in an interior too the dopants form a sheet. Its carriers can pass to the other side, 1 to 2 nm away, so that reference isn't a bulk crystal's at a set Fermi level. The shift is the doped cell's barrier for electrons less the clean cell's, from the electrostatic potential at the deep atoms of each side, so that it includes any band bending in the first 1 to 2 nm. The barrier for holes changes by as much the other way. A barrier lies between the Fermi level and a band edge of bulk Si, and is negative where the Fermi level is in that band. Ga was also tried in place of Ni or as an interstitial, with DFT only where the potential put that near the lowest. Sites that replace different atoms are compared at the chemical potentials that the crystals Si and NiSi set.", "warnings": ["Some of these results are doubtful; see the notes after them."], "dopant_density_in_1e14_per_cm2": 1.69, "segregation_energy_eV": {"from the interior of Si": {"r2SCAN": -0.94, "HSE06": -1.23}, "from the interior of NiSi": {"r2SCAN": -0.22, "HSE06": -0.23}}, "electron_barrier_shift_eV": {"r2SCAN": 0.03, "HSE06": 0.03}, "lowest_site_at_the_interface": {"relaxed_in": "r2SCAN", "place": "the second atomic layer of NiSi", "sort": "in place of Si", "height_over_the_boundary_A": 1.7, "neighbours": "4 Ni at 2.34 to 2.53 Å and 2 Si at 2.43 to 2.55 Å", "replaces_atom": 91}, "partition_energy_eV": {"inside NiSi less inside Si": {"r2SCAN": -0.72, "HSE06": -0.99}}, "barriers_eV": {"r2SCAN": {"clean": {"for electrons": 0.51, "for holes": 0.27}, "doped": {"for electrons": 0.54, "for holes": 0.24}}, "HSE06": {"clean": {"for electrons": 0.69, "for holes": 0.46}, "doped": {"for electrons": 0.72, "for holes": 0.43}}}, "at_a_lower_density_in_r2SCAN": {"dopant_density_in_1e14_per_cm2": 0.84, "segregation_energy_eV": {"from the interior of Si": -0.92, "from the interior of NiSi": -0.22}, "electron_barrier_shift_eV": 0.02, "neighbours_at_the_interface": "4 Ni at 2.35 to 2.53 Å and 2 Si at 2.42 to 2.55 Å"}, "sites": [{"relaxed_in": "r2SCAN", "place": "the interior of Si", "sort": "in place of Si", "height_over_the_boundary_A": -15.3, "neighbours": "4 Si at 2.38 Å", "replaces_atom": 43, "counts_as_the_interface": false, "energy_eV": {"r2SCAN": 0.94, "HSE06": 1.23}, "raises_the_upper_ends_levels_against_the_lowers_by_eV": {"r2SCAN": -0.29}}, {"relaxed_in": "r2SCAN", "place": "the seventh atomic layer of Si", "sort": "in place of Si", "height_over_the_boundary_A": -8.5, "neighbours": "4 Si at 2.38 Å", "replaces_atom": 48, "counts_as_the_interface": false, "energy_eV": {"r2SCAN": 0.91}, "raises_the_upper_ends_levels_against_the_lowers_by_eV": {"r2SCAN": -0.24}}, {"relaxed_in": "r2SCAN", "place": "the third atomic layer of Si", "sort": "in place of Si", "height_over_the_boundary_A": -3.1, "neighbours": "4 Si at 2.37 to 2.41 Å", "replaces_atom": 84, "counts_as_the_interface": true, "energy_eV": {"r2SCAN": 0.59, "HSE06": 0.74}, "electron_barrier_shift_eV": {"r2SCAN": 0.27, "HSE06": 0.4}}, {"relaxed_in": "r2SCAN", "place": "the first atomic layer of Si", "sort": "in place of Si", "height_over_the_boundary_A": -0.3, "neighbours": "4 Si at 2.41 to 2.82 Å and 1 Ni at 2.49 Å", "replaces_atom": 81, "counts_as_the_interface": true, "energy_eV": {"r2SCAN": 0.1}, "electron_barrier_shift_eV": {"r2SCAN": 0.09}}, {"relaxed_in": "r2SCAN", "place": "the second atomic layer of NiSi", "sort": "in place of Si", "height_over_the_boundary_A": 1.7, "neighbours": "4 Ni at 2.34 to 2.53 Å and 2 Si at 2.43 to 2.55 Å", "replaces_atom": 91, "counts_as_the_interface": true, "energy_eV": {"r2SCAN": 0.0, "HSE06": 0.0}, "electron_barrier_shift_eV": {"r2SCAN": 0.03, "HSE06": 0.03}}, {"relaxed_in": "r2SCAN", "place": "the third atomic layer of NiSi", "sort": "in place of Si", "height_over_the_boundary_A": 3.1, "neighbours": "6 Ni at 2.35 to 2.56 Å", "replaces_atom": 92, "counts_as_the_interface": true, "energy_eV": {"r2SCAN": 0.19}, "electron_barrier_shift_eV": {"r2SCAN": 0.04}}, {"relaxed_in": "r2SCAN", "place": "the third atomic layer of NiSi", "sort": "in place of Si", "height_over_the_boundary_A": 3.2, "neighbours": "6 Ni at 2.40 to 2.56 Å and 1 Si at 2.58 Å", "replaces_atom": 93, "counts_as_the_interface": true, "energy_eV": {"r2SCAN": 0.1, "HSE06": 0.08}, "electron_barrier_shift_eV": {"r2SCAN": 0.01, "HSE06": 0.01}}, {"relaxed_in": "r2SCAN", "place": "the interior of NiSi", "sort": "in place of Si", "height_over_the_boundary_A": 8.1, "neighbours": "6 Ni at 2.38 to 2.47 Å", "replaces_atom": 138, "counts_as_the_interface": false, "energy_eV": {"r2SCAN": 0.22, "HSE06": 0.23}}, {"relaxed_in": "r2SCAN", "place": "the interior of NiSi", "sort": "in place of Si", "height_over_the_boundary_A": 8.1, "neighbours": "6 Ni at 2.36 to 2.48 Å", "replaces_atom": 135, "counts_as_the_interface": false, "energy_eV": {"r2SCAN": 0.25}}], "change_in_an_electrons_potential_energy": {"about": "In r²SCAN, with the dopant on that lowest site: the median over the other atoms in slices of 4 Å, against the deep atoms of Si.", "height_over_the_boundary_A": [-29, -26, -22, -18, -14, -10, -6, -2, 2, 6, 10, 14, 16], "eV": [0.0, 0.0, 0.0, 0.0, 0.0, 0.0, 0.0, 0.01, 0.03, -0.01, -0.03, -0.03, -0.03]}, "structures": {"about": "Cartesian positions in Å, both relaxed in r²SCAN. The doped one has the lowest site at the interface, and began from PET-MAD's relaxed structure. Atoms count from 1.", "cell": [[7.6993, 0.0, 0.0], [0.0, 7.6993, 0.0], [0.0, 0.0, 59.3897]], "boundary_z": 36.74, "held_atoms": [1, 2, 9, 10, 17, 18, 25, 26, 33, 34, 35, 36, 37, 38, 39, 40, 147, 148, 149, 150, 151, 152, 153, 154, 171, 172, 173, 174, 175, 176, 177, 178], "clean": ["Si 3.556 3.858 7.799", "Si 3.904 5.784 9.083", "Si 5.825 1.932 10.444", "Si 5.786 3.856 11.804", "Si 0.011 0.006 13.166", "Si 0.012 1.930 14.528", "Si 1.937 5.778 15.891", "Si 1.935 0.003 17.253", "Si 3.557 0.009 7.796", "Si 3.905 1.933 9.083", "Si 5.825 5.782 10.444", "Si 5.786 0.007 11.805", "Si 0.011 3.855 13.166", "Si 0.012 5.779 14.528", "Si 1.937 1.929 15.890", "Si 1.935 3.853 17.253", "Si 7.407 3.858 7.796", "Si 0.055 5.782 9.083", "Si 1.975 1.932 10.444", "Si 1.937 3.856 11.805", "Si 3.861 0.006 13.166", "Si 3.862 1.930 14.528", "Si 5.786 5.778 15.890", "Si 5.784 0.003 17.253", "Si 7.406 0.008 7.799", "Si 0.055 1.934 9.083", "Si 1.975 5.782 10.444", "Si 1.936 0.007 11.805", "Si 3.861 3.855 13.166", "Si 3.862 5.780 14.528", "Si 5.786 1.929 15.891", "Si 5.784 3.853 17.253", "H 2.082 3.857 7.602", "H 4.118 3.859 6.424", "H 2.084 0.009 7.591", "H 4.127 0.008 6.425", "H 0.279 3.859 6.425", "H 5.935 3.858 7.588", "H 5.932 0.008 7.600", "H 0.270 0.008 6.425", "Si 3.859 3.852 18.615", "Si 3.857 5.776 19.977", "Si 5.782 1.925 21.340", "Si 5.781 3.850 22.701", "Si 0.006 -0.002 24.063", "Si 0.001 1.922 25.426", "Si 1.928 5.769 26.794", "Si 1.928 0.003 28.147", "Si 3.855 3.844 29.509", "Si 3.859 0.002 18.615", "Si 3.858 1.926 19.977", "Si 5.782 5.775 21.338", "Si 5.780 -0.001 22.702", "Si 0.005 3.848 24.064", "Si 0.007 5.772 25.425", "Si 1.929 1.922 26.781", "Si 1.926 3.838 28.152", "Si 3.848 -0.007 29.513", "Si 0.009 3.852 18.615", "Si 0.008 5.776 19.977", "Si 1.932 1.925 21.338", "Si 1.931 3.848 22.702", "Si 3.855 -0.002 24.064", "Si 3.857 1.923 25.425", "Si 5.779 5.772 26.781", "Si 5.776 7.688 28.152", "Si -0.002 3.842 29.513", "Si 0.010 0.002 18.615", "Si 0.008 1.926 19.977", "Si 1.932 5.774 21.340", "Si 1.931 0.001 22.701", "Si 3.856 3.848 24.063", "Si 3.851 5.772 25.426", "Si 5.778 1.919 26.794", "Si 5.778 3.852 28.147", "Si 0.005 -0.005 29.509", "Si 3.829 5.765 30.875", "Si 5.771 1.904 32.279", "Si 5.777 3.892 33.576", "Si 0.016 0.007 34.948", "Si 7.343 1.905 36.366", "Si 3.870 1.921 30.871", "Si 5.776 5.771 32.189", "Si 5.762 7.633 33.616", "Si 7.671 3.826 34.983", "Si 0.278 5.784 36.328", "Ni 5.711 1.511 38.063", "Ni 5.641 5.404 40.013", "Ni 7.067 2.993 39.952", "Ni 7.149 6.713 38.418", "Si 4.907 7.123 38.496", "Si 7.265 0.743 39.878", "Si 0.269 5.192 39.936", "Si 5.413 3.681 38.493", "Ni 5.702 1.501 41.604", "Ni 5.645 5.414 43.167", "Ni 7.077 2.988 43.218", "Ni 7.123 6.811 41.546", "Si 4.842 7.041 41.595", "Si 7.313 0.703 43.198", "Si 0.212 5.178 43.202", "Si 5.453 3.766 41.587", "Si 5.757 5.413 37.058", "Si 7.679 1.916 30.875", "Si 1.922 5.754 32.279", "Si 1.927 0.042 33.577", "Si 3.866 3.857 34.947", "Si 3.494 5.755 36.365", "Si 0.021 5.770 30.871", "Si 1.927 1.921 32.189", "Si 1.912 3.784 33.616", "Si 3.821 7.676 34.983", "Si 4.127 1.934 36.328", "Ni 1.861 5.361 38.063", "Ni 1.791 1.555 40.013", "Ni 3.217 6.843 39.952", "Ni 3.299 2.863 38.418", "Si 1.058 3.274 38.496", "Si 3.416 4.592 39.878", "Si 4.119 1.342 39.936", "Si 1.563 7.531 38.493", "Ni 1.852 5.351 41.604", "Ni 1.795 1.564 43.167", "Ni 3.227 6.838 43.218", "Ni 3.274 2.961 41.546", "Si 0.992 3.191 41.595", "Si 3.464 4.552 43.198", "Si 4.061 1.329 43.202", "Si 1.604 7.615 41.587", "Si 1.907 1.563 37.058", "Ni 1.836 5.368 44.813", "Ni 1.794 1.559 46.457", "Ni 3.224 6.838 46.417", "Ni 3.272 2.939 44.824", "Si 1.011 3.174 44.820", "Si 3.465 4.565 46.432", "Si 4.068 1.321 46.430", "Si 1.603 7.654 44.816", "Ni 1.843 5.353 48.039", "Ni 1.795 1.554 49.633", "Ni 3.222 6.834 49.646", "Ni 3.274 2.944 48.051", "Si 0.991 3.185 48.040", "Si 3.461 4.565 49.681", "Si 4.069 1.315 49.676", "Si 1.602 7.620 48.042", "Ni 1.846 5.352 51.273", "Ni 1.801 1.547 52.890", "Ni 3.231 6.826 52.890", "Ni 3.276 2.932 51.273", "Si 1.002 3.167 51.273", "Si 3.466 4.553 52.890", "Si 4.075 1.312 52.890", "Si 1.611 7.626 51.273", "Ni 5.685 1.518 44.813", "Ni 5.644 5.409 46.457", "Ni 7.074 2.988 46.417", "Ni 7.122 6.789 44.824", "Si 4.860 7.024 44.820", "Si 7.315 0.715 46.432", "Si 0.219 5.170 46.430", "Si 5.453 3.804 44.816", "Ni 5.693 1.503 48.039", "Ni 5.645 5.404 49.633", "Ni 7.072 2.984 49.646", "Ni 7.124 6.794 48.051", "Si 4.840 7.035 48.040", "Si 7.311 0.716 49.681", "Si 0.220 5.164 49.676", "Si 5.452 3.770 48.042", "Ni 5.695 1.502 51.273", "Ni 5.651 5.397 52.890", "Ni 7.080 2.977 52.890", "Ni 7.125 6.782 51.273", "Si 4.851 7.017 51.273", "Si 7.315 0.703 52.890", "Si 0.225 5.162 52.890", "Si 5.460 3.776 51.273"], "doped": ["Si 3.556 3.858 7.775", "Si 3.904 5.784 9.059", "Si 5.825 1.930 10.420", "Si 5.787 3.854 11.781", "Si 0.013 0.002 13.144", "Si 0.015 1.926 14.506", "Si 1.940 5.773 15.869", "Si 1.939 -0.003 17.231", "Si 3.557 0.009 7.772", "Si 3.905 1.933 9.059", "Si 5.825 5.780 10.420", "Si 5.788 0.004 11.781", "Si 0.013 3.851 13.143", "Si 0.015 5.775 14.506", "Si 1.939 1.923 15.868", "Si 1.939 3.847 17.231", "Si 7.407 3.858 7.772", "Si 0.055 5.782 9.059", "Si 1.975 1.930 10.419", "Si 1.938 3.854 11.781", "Si 3.862 0.002 13.143", "Si 3.865 1.925 14.506", "Si 5.789 5.773 15.868", "Si 5.788 -0.003 17.231", "Si 7.406 0.008 7.774", "Si 0.055 1.934 9.058", "Si 1.975 5.780 10.420", "Si 1.937 0.004 11.781", "Si 3.863 3.851 13.143", "Si 3.864 5.775 14.506", "Si 5.789 1.923 15.869", "Si 5.788 3.847 17.231", "H 2.082 3.857 7.577", "H 4.118 3.859 6.400", "H 2.084 0.009 7.566", "H 4.127 0.008 6.400", "H 0.279 3.859 6.401", "H 5.935 3.858 7.564", "H 5.932 0.008 7.575", "H 0.270 0.008 6.400", "Si 3.864 3.845 18.594", "Si 3.863 5.768 19.957", "Si 5.788 1.916 21.321", "Si 5.787 3.841 22.682", "Si 0.013 -0.011 24.045", "Si 0.010 1.913 25.408", "Si 1.937 5.758 26.777", "Si 1.938 -0.008 28.130", "Si 3.866 3.835 29.494", "Si 3.863 -0.005 18.594", "Si 3.864 1.919 19.957", "Si 5.788 5.766 21.319", "Si 5.787 -0.010 22.683", "Si 0.012 3.838 24.045", "Si 0.016 5.762 25.407", "Si 1.937 1.912 26.765", "Si 1.936 3.827 28.137", "Si 3.859 -0.018 29.497", "Si 0.014 3.844 18.594", "Si 0.014 5.768 19.957", "Si 1.938 1.916 21.318", "Si 1.937 3.839 22.682", "Si 3.861 -0.011 24.045", "Si 3.864 1.913 25.408", "Si 5.786 5.761 26.762", "Si 5.785 7.676 28.133", "Si 0.007 3.833 29.497", "Si 0.014 -0.005 18.594", "Si 0.013 1.919 19.957", "Si 1.938 5.766 21.320", "Si 1.938 -0.008 22.682", "Si 3.862 3.838 24.044", "Si 3.858 5.762 25.407", "Si 5.786 1.910 26.776", "Si 5.787 3.843 28.129", "Si 0.013 -0.018 29.490", "Si 3.841 5.756 30.861", "Si 5.787 1.892 32.266", "Si 5.792 3.880 33.564", "Si 0.034 0.003 34.940", "Si 7.366 1.904 36.360", "Si 3.885 1.910 30.855", "Si 5.787 5.761 32.178", "Si 5.777 7.622 33.609", "Si 7.688 3.819 34.972", "Si 0.323 5.778 36.315", "Ni 5.737 1.577 38.048", "Ni 5.676 5.370 40.057", "Ni 7.085 2.985 39.956", "Ni 7.180 6.681 38.394", "Ga 4.820 7.105 38.420", "Si 7.240 0.731 39.832", "Si 0.283 5.201 39.945", "Si 5.440 3.715 38.492", "Ni 5.702 1.496 41.603", "Ni 5.637 5.417 43.168", "Ni 7.075 2.979 43.225", "Ni 7.118 6.819 41.537", "Si 4.845 7.038 41.571", "Si 7.309 0.696 43.198", "Si 0.191 5.177 43.205", "Si 5.464 3.752 41.598", "Si 5.796 5.388 37.005", "Si 7.688 1.902 30.854", "Si 1.934 5.745 32.266", "Si 1.938 0.038 33.560", "Si 3.872 3.822 34.922", "Si 3.524 5.717 36.325", "Si 0.031 5.760 30.858", "Si 1.936 1.909 32.164", "Si 1.921 3.766 33.593", "Si 3.830 7.661 34.968", "Si 4.144 1.918 36.327", "Ni 1.904 5.356 38.065", "Ni 1.780 1.561 40.008", "Ni 3.141 6.862 40.038", "Ni 3.320 2.886 38.433", "Si 1.080 3.282 38.512", "Si 3.442 4.626 39.891", "Si 4.118 1.337 39.930", "Si 1.561 7.524 38.499", "Ni 1.837 5.344 41.638", "Ni 1.795 1.572 43.180", "Ni 3.230 6.840 43.198", "Ni 3.277 2.962 41.531", "Si 0.996 3.186 41.602", "Si 3.467 4.543 43.195", "Si 4.059 1.333 43.198", "Si 1.573 7.632 41.603", "Si 1.926 1.569 37.082", "Ni 1.833 5.368 44.790", "Ni 1.795 1.556 46.457", "Ni 3.220 6.837 46.417", "Ni 3.272 2.940 44.831", "Si 1.010 3.173 44.827", "Si 3.459 4.570 46.430", "Si 4.069 1.318 46.430", "Si 1.603 7.651 44.814", "Ni 1.841 5.353 48.045", "Ni 1.794 1.555 49.633", "Ni 3.223 6.834 49.648", "Ni 3.273 2.945 48.046", "Si 0.990 3.186 48.039", "Si 3.460 4.563 49.680", "Si 4.067 1.316 49.677", "Si 1.602 7.620 48.045", "Ni 1.846 5.352 51.273", "Ni 1.801 1.547 52.890", "Ni 3.231 6.826 52.890", "Ni 3.276 2.932 51.273", "Si 1.002 3.167 51.273", "Si 3.466 4.553 52.890", "Si 4.075 1.312 52.890", "Si 1.611 7.626 51.273", "Ni 5.682 1.517 44.812", "Ni 5.643 5.409 46.458", "Ni 7.070 2.990 46.419", "Ni 7.116 6.791 44.830", "Si 4.853 7.024 44.816", "Si 7.312 0.718 46.433", "Si 0.223 5.172 46.424", "Si 5.450 3.804 44.817", "Ni 5.691 1.503 48.041", "Ni 5.644 5.403 49.632", "Ni 7.072 2.984 49.646", "Ni 7.124 6.793 48.049", "Si 4.839 7.034 48.040", "Si 7.310 0.713 49.679", "Si 0.217 5.165 49.679", "Si 5.450 3.771 48.042", "Ni 5.695 1.502 51.273", "Ni 5.651 5.397 52.890", "Ni 7.080 2.977 52.890", "Ni 7.125 6.782 51.273", "Si 4.851 7.017 51.273", "Si 7.315 0.703 52.890", "Si 0.225 5.162 52.890", "Si 5.460 3.776 51.273"]}, "notes_on_the_results": {"warnings": ["On some of the other sites r²SCAN's Fermi level reaches a band edge, which limits their shifts."]}, "run_times": ["r²SCAN relaxation in our DFT code, 26 runs (178 to 356 atoms): 211 to 775 s each on 16 vCPUs (AMD EPYC, Intel Xeon).", "search of the dopant's sites with the learned potential PET-MAD (178 atoms): 733 s on 16 vCPUs (AMD EPYC).", "r²SCAN single point in our DFT code, 27 runs (2 to 178 atoms): 3 to 774 s each on 16 vCPUs (AMD EPYC).", "HSE06 single point in our DFT code, 6 runs (178 atoms): 489 to 1,291 s each on 60 vCPUs (AMD EPYC, Intel Xeon).", "HSE06 single point in our DFT code, 6 runs (178 atoms): 417 to 576 s each on 32 vCPUs (AMD EPYC).", "r²SCAN relaxation in our DFT code, 4 runs (356 atoms): 252 to 403 s each on 32 vCPUs (AMD EPYC).", "r²SCAN single point in our DFT code, 4 runs (356 atoms): 265 to 415 s each on 32 vCPUs (AMD EPYC).", "r²SCAN band edges of a bulk crystal in our DFT code, 2 runs (2 atoms): 5 s each on 16 vCPUs (AMD EPYC).", "HSE06 band edges of a bulk crystal in our DFT code (2 atoms): 7 s on 16 vCPUs (AMD EPYC)."]}